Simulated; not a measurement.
{"formula": "BaCaMgAsP", "space_group": "Cmc2_1", "property": "point defect", "of": {"defect": "Ca vacancy"}, "method": {"name": "r²SCAN+rVV10 supercell at one k-point, searched from several starting structures in PBEsol, corrected for its size, and set against HSE06's band edges", "program": "VASP 6.6.1, with our DFT code for the band edges and the permittivity, and pydefect 0.10.1 for the correction"}, "notes": ["Charges from +2 to −2 were calculated, in a supercell of 50 atoms whose images lie 11.3 Å apart. There, at one mean-value k-point, away from Γ, VASP relaxed 26 defect structures with PBEsol, and then, with r²SCAN+rVV10, the best at each charge that the defect held. A relaxation stops, often at its first step in the second functional, once it is predicted to gain under 4 meV more in the first or 8 meV in the second, and that gain is counted. One that runs out of steps may have up to 50 meV left. The size correction (after Kumagai and Oba) uses a static permittivity of 14.7 to 17.4 by axis.", "At a charge of 0 or above, the vacancy's holes can bond the anions around it in many ways. So further starting structures brought those anions together, or moved one towards the empty site. The most promising new structures, if any, were also relaxed in r²SCAN+rVV10, and count where it finds them clearly lower. A still lower one isn't ruled out."], "caution": "Some of these results are doubtful; see the notes after them.", "values": {"host_band_gap_eV": 1.31, "stable_charges": [0, -1, -2], "transition_levels": [{"charges": "0/-1", "above_valence_band_eV": 0.02, "below_conduction_band_eV": 1.29, "kind": "shallow acceptor"}, {"charges": "-1/-2", "above_valence_band_eV": 0.09, "below_conduction_band_eV": 1.22, "kind": "shallow acceptor"}], "formation_energy_with_fermi_level_at_valence_band_top_eV": {"0": 2.87, "-1": 2.9, "-2": 2.99}, "formation_energy_with_fermi_level_in_mid_gap_eV": 1.67, "growth_for_these_energies": {"favours_the_defect": "most", "chemical_potentials_from_elements_at_0_K_eV": {"Ca": -1.95}, "in_equilibrium_with": ["solid BaCaMgP₂ from OQMD", "solid Ba₃P₄ from the Materials Project", "solid BaMg₂P₂ from the Materials Project", "solid CaMg₂P₂ (structure by analogy)"]}, "opposite_growth": {"chemical_potentials_from_elements_at_0_K_eV": {"Ca": -0.49}, "in_equilibrium_with": ["solid BaCaMgAs₂ from OQMD", "solid BaCaMgP₂ from OQMD", "solid Ba₂Mg₁₇ from the Materials Project", "solid BaCa₂As₂ (structure by analogy)", "solid Ca₂MgP₂ from OQMD"], "adds_to_formation_energy_eV": 1.47}}, "structure": {"cell": {"a": 4.394, "b": 17.381, "c": 7.118}, "sites": [["Ba", "4a", 0, 0.2018, 0], ["Ca", "4a", 0, 0.0287, 0.309], ["Mg", "4a", 0, 0.4066, 0.1412], ["As", "4a", 0, 0.4443, 0.5171], ["P", "4a", 0, 0.1613, 0.5511]], "relaxed_in": "r²SCAN+rVV10", "starting_structure": "a calculated one from the Open Quantum Materials Database"}, "ground_state": {"method": "r²SCAN+rVV10", "program": "our DFT code", "energy_above_hull_meV_per_atom": 4, "magnetic_order": "none"}, "notes_on_the_results": {"notes": ["Aligned by the mean electrostatic potential, HSE06's valence-band top lies 0.21 eV below r²SCAN+rVV10's, and its conduction-band bottom 0.11 eV above r²SCAN+rVV10's, whose gap is 1.00 eV with the supercell's settings. Unless it is said below, a deep level stays put while those edges move, so its depth changes by that edge's shift.", "The level (0/−1) is shallow: no deeper state of its hole was found by a search that began in PBEsol, and a hydrogen-like model with a calculated band mass of 0.44 free-electron masses binds it by roughly 0.023 eV. The level (−1/−2) is shallow: no deeper state of its hole was found by a search that began in PBEsol, and a hydrogen-like model with a calculated band mass of 0.44 free-electron masses binds it by roughly 0.091 eV.", "At a charge of −2, its nearest P (at first 2.88 Å away) moves about 0.15 Å outwards, its 4 nearest As (at first 3.03 to 3.06 Å away) move about 0.1 Å outwards, and its 4 nearest Mg (at first 3.28 to 3.42 Å away) move about 0.2 Å inwards.", "At a charge of 0 it or the atoms near it can rearrange, but the best such structure that was found misses being stable by 0.02 eV where it comes nearest: its nearest P (at first 2.88 Å away) moves about 0.2 Å outwards, its 4 nearest As (at first 3.03 to 3.06 Å away) move by up to 0.1 Å outwards and 0.4 Å inwards, and its 4 nearest Mg (at first 3.28 to 3.42 Å away) move by up to 0.2 Å outwards and 0.2 Å inwards.", "These energies put the crystal 4 meV per atom above its competing phases of other formulas, which is within the functional's error, so it is taken as level with them, which narrows the chemical potentials' range or fixes them.", "With the Fermi level at the valence-band top, the formation energy is 3.02 eV at a charge of +2 and 3.60 eV at +1. By these runs those charges are never stable, and in a larger cell the defect may not keep them.", "The remaining notes are on the crystal's structure and ground state.", "At its size, the gap in r²SCAN+rVV10 is typically 20 to 40% too narrow, by our tests, and can be under half the real one."], "on_the_method": {"known_error": "This sort of defect wasn't checked systematically, but donors' levels deeper than 0.1 eV were 0.4 eV from measured ones on average, and anion vacancies' 0.6 eV; formation energies were 0.5 eV off for Schottky and Frenkel pairs, nearly all in halides, and a like calculation of neutral oxygen vacancies was 0.8 eV off."}}, "run_times": {"this_property": ["Our DFT code, r²SCAN single point, 2 runs (10 atoms): 15 s (40 k-points) and 27 s (162 k-points) on 4 vCPUs (AMD EPYC).", "Our DFT code, r²SCAN single point with band energies, 2 runs (10 atoms, 40 k-points): 12 s (bands at 8 k-points) and 29 s (bands at 63 k-points) on 4 vCPUs (AMD EPYC).", "Our DFT code, HSE06 single point with band energies (10 atoms, 48 k-points, bands at 2 k-points): 2.2 min on 16 vCPUs (Intel Xeon).", "Our DFT code, r²SCAN single point with band energies (10 atoms, 80 k-points, bands at 4 k-points): 15 s on 4 vCPUs (Intel Xeon).", "Our DFT code, r²SCAN DFPT Γ-point phonons, permittivity and Born charges with their ground state (10 atoms, 120 k-points, further k-points of its own for the field's response): 2.9 min on 16 vCPUs (Intel Xeon).", "pydefect, finite-size charge corrections, 20 runs: 2 to 3 s each on 4 vCPUs, summing to 43 s.", "Its runs, timed or not, include those on the perfect crystal, and any on an element, but not those behind its hull of competing phases."]}}